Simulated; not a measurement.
{"formula": "SmCo2P2", "space_group": "I4/mmm", "property": "Bader charges", "method": {"name": "r²SCAN, with Bader's analysis of the density", "program": "our DFT code", "known_error": "In our tests on ten compounds of lanthanides with 4f in the core, our DFT code's charge on the lanthanide was 0.03 to 0.08 e higher than VASP's, and no other element's differed by more."}, "notes": ["A Bader charge is not an oxidation state: in a salt it's usually smaller, and in an alloy it also counts how the atoms share the space.", "Our own script averages the atoms' charges, and gives any maximum of the density on a bond between two like atoms of a non-metal or metalloid to those atoms.", "Electrons between the atoms, as in an electride, count as an atom's unless the density has a maximum there.", "The remaining notes are on the crystal's structure and ground state.", "Sm is calculated as trivalent, with its 4f electrons held in the core, so their moment and levels are left out. Its PAW file is pslibrary's, regenerated with an added f projector that was set by agreement with VASP.", "r²SCAN can give a metal moments that are too large, or that the real one lacks, and can choose the wrong order."], "caution": "The crystal's structure or ground state is in some doubt; see the notes after the results.", "structure": {"cell": {"a": 3.876, "c": 9.484}, "sites": [["Sm", "2a", 0, 0, 0], ["Co", "4d", 0, 0.5, 0.25], ["P", "4e", 0, 0, 0.367]], "relaxed_in": "r²SCAN", "starting_structure": "a calculated one from the Materials Project"}, "values": {"mean_charges_e": {"Sm": 1.58, "Co": 0.03, "P": -0.82}, "mean_basin_volumes_Å3": {"Sm": 16.4, "Co": 11.2, "P": 16.2}}, "ground_state": {"method": "r²SCAN", "program": "our DFT code", "energy_above_hull_meV_per_atom": 0, "magnetic_order_without_4f_moments": "antiferromagnetic", "kind_of_order_is_decided_in_this_method": false}, "notes_on_the_results": {"notes": ["The remaining notes are on the crystal's structure and ground state.", "Learned potentials relaxed some other structures of this formula and put them higher, and DFT didn't calculate them, so one may still be lower.", "The magnetic order is undecided, since the lowest states are too close to rank with confidence."]}, "run_times": {"this_property": ["Our DFT code, r²SCAN single point with Bader charges (10 atoms, 600 k-points, spin-polarised): 42 s on 4 vCPUs (AMD EPYC)."]}}